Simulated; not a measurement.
{"formula": "Ti3W", "space_group": "Fm-3m", "property": "shifts of the vibrations at Γ with pressure", "method": {"name": "harmonic modes at Γ, from force constants by displacements in r²SCAN, in cells with 2% less and more volume, with the shape and atoms relaxed, in the same magnetic order", "program": "The DFT code, with our own scripts for the modes and their slopes", "known_error": "In our only test on a metal, Sb, the slope was nearly twice the measured one, while in 14 insulators without moments, half of 62 measured slopes, all under 10 cm⁻¹ per GPa, were met within 0.4."}, "notes": ["A Grüneisen parameter is −d ln ν/d ln V, and a slope is that times the frequency over the bulk modulus, both at zero pressure and 0 K.", "In our tests, two codes' Grüneisen parameters differed by up to 0.15 for lines above 170 cm⁻¹, and mostly by up to 0.4 for those from 90 to 150, and none under 90 was compared. For a line near 90 cm⁻¹ that pressure softens fast, they were −5.9 and −4.4.", "The k-points can move a metal's low modes far: in our tests a denser mesh raised one by half in one metal, and made a large imaginary one real in another.", "The values leave out spin–orbit coupling.", "The remaining notes are on the crystal's structure and ground state.", "r²SCAN can give a metal moments that are too large, or that the real one lacks, and can choose the wrong order."], "caution": "Some of these results are doubtful; see the notes after them.", "structure": {"cell": {"a": 6.418}, "sites": [["Ti", "4a", 0, 0, 0], ["Ti", "8c", 0.25, 0.25, 0.25], ["W", "4b", 0.5, 0.5, 0.5]], "relaxed_in": "r²SCAN", "starting_structure": "an ordered model of a disordered alloy, made by putting other elements into a structure from the Materials Project or the Crystallography Open Database and relaxing it with the learned potential PET-OMat"}, "values": {"highest_mode_slope_cm-1_per_GPa": 2.5, "highest_mode_gruneisen_parameter": 1.52, "least_gruneisen_parameter_of_modes_from_50_cm-1": 1.52, "modes": [{"frequency_cm-1": 110, "symmetry": "T1u", "allowed_in": "infrared", "gruneisen_parameter": 2.9, "slope_cm-1_per_GPa": 2.0, "kinetic_energy_and_motion": "Ti 62%, W 38%"}, {"frequency_cm-1": 216, "symmetry": "T2g", "allowed_in": "Raman", "gruneisen_parameter": 1.75, "slope_cm-1_per_GPa": 2.5, "kinetic_energy_and_motion": "Ti 100%"}, {"frequency_cm-1": 250, "symmetry": "T1u", "allowed_in": "infrared", "gruneisen_parameter": 1.52, "slope_cm-1_per_GPa": 2.5, "kinetic_energy_and_motion": "Ti 94%"}], "bulk_modulus_GPa": 153}, "ground_state": {"method": "r²SCAN", "program": "dft", "energy_above_hull_meV_per_atom": 81, "magnetic_order": "ferromagnetic"}, "notes_on_the_results": {"notes": ["If it's really a metal, free electrons largely hide the infrared lines.", "A separate calculation of its harmonic spectrum, by frozen waves, found no imaginary mode at its own wavevectors.", "The remaining notes are on the crystal's structure and ground state.", "Another structure of this formula, one from Alexandria in space group P2_1/m, lies 12 meV per atom below the crystal."]}, "run_times": {"this_property": ["r²SCAN relaxation in a fixed cell, 3 runs (4 atoms, 15×15×15 k-mesh, spin-polarised, 1 step): 4 to 5 s each on 16 vCPUs (AMD EPYC), summing to 14 s.", "r²SCAN finite-difference Γ-point phonons with their ground state, 3 runs (4 atoms, 15×15×15 k-mesh, spin-polarised): 61 to 69 s each on 16 vCPUs (AMD EPYC), summing to 3.2 min.", "Together these used 56 vCPU-minutes."]}}